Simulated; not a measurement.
{"formula": "CaGa2Sb2O7", "space_group": "R32", "property": "Raman spectrum", "method": {"name": "harmonic modes at Γ, from force constants, Born charges and Raman tensors by perturbation theory in r²SCAN, with Placzek's formula for a powder's areas at 532 nm and 300 K, off resonance", "program": "The DFT code, with our own scripts for the modes, their symmetries and their areas", "known_error": "In our tests on 40 insulators, half of 110 measured Raman lines were met within 1.4%, and nine in ten within 7%; the line of largest area was the one that is measured strongest in 8 of 10 crystals (whose spectra we took from memory), and no efficiency was set against a measured one."}, "notes": ["Strongest means of largest area. Widths aren't calculated, and a narrow line may stand taller.", "Only a few kinds of bond are examined in naming a mode's motion, so it may also stretch others.", "Stability away from Γ wasn't calculated.", "The values leave out spin–orbit coupling.", "The remaining notes are on the crystal's structure and ground state.", "The gap in r²SCAN is typically 20 to 30% too narrow, by our tests."], "caution": "Some of these results are doubtful; see the notes after them.", "values": {"lines_allowed_by_symmetry": 16, "strongest_line_cm-1": 603, "strongest_line_percent_of_area": 24, "strongest_line_efficiency_1e-9_per_cm_per_sr": 150, "total_efficiency_1e-9_per_cm_per_sr": 620, "lines": [{"frequency_cm-1": 40, "symmetry": "E", "area_percent_of_strongest": null, "kinetic_energy_and_motion": "O 51%, Sb 30%, Ga 20%"}, {"frequency_cm-1": 68, "symmetry": "E", "area_percent_of_strongest": 27, "kinetic_energy_and_motion": "O 58%, Sb 37%"}, {"frequency_cm-1": 125, "symmetry": "A1", "area_percent_of_strongest": 75, "kinetic_energy_and_motion": "Sb 88%"}, {"frequency_cm-1": 176, "symmetry": "E", "area_percent_of_strongest": 20, "kinetic_energy_and_motion": "Ca 69%, O 16%"}, {"frequency_cm-1": 192, "symmetry": "E", "area_percent_of_strongest": 2, "kinetic_energy_and_motion": "O 66%, Ga 19%"}, {"frequency_cm-1": 212, "symmetry": "E", "area_percent_of_strongest": 14, "kinetic_energy_and_motion": "O 43%, Sb 28%, Ca 17%"}, {"frequency_cm-1": 259, "symmetry": "E", "area_percent_of_strongest": 6, "kinetic_energy_and_motion": "Ga 50%, O 35%"}, {"frequency_cm-1": 265, "symmetry": "A1", "area_percent_of_strongest": 39, "kinetic_energy_and_motion": "Ga 51%, O 47%"}, {"frequency_cm-1": 273, "symmetry": "E", "area_percent_of_strongest": 4, "kinetic_energy_and_motion": "O 61%, Ga 33%"}, {"frequency_cm-1": 295, "symmetry": "A1", "area_percent_of_strongest": 38, "kinetic_energy_and_motion": "O 58%, Ga 41%"}, {"frequency_cm-1": 522, "symmetry": "E", "area_percent_of_strongest": 25, "kinetic_energy_and_motion": "O 83%"}, {"frequency_cm-1": 546, "symmetry": "E", "area_percent_of_strongest": 10, "kinetic_energy_and_motion": "O 85%"}, {"frequency_cm-1": 603, "symmetry": "A1", "area_percent_of_strongest": 100, "kinetic_energy_and_motion": "O 88%; stretches Ga–O"}, {"frequency_cm-1": 607, "symmetry": "E", "area_percent_of_strongest": 3, "kinetic_energy_and_motion": "O 90%; stretches Ga–O"}, {"frequency_cm-1": 612, "symmetry": "E", "area_percent_of_strongest": 2, "kinetic_energy_and_motion": "O 90%; stretches Ga–O"}, {"frequency_cm-1": 701, "symmetry": "A1", "area_percent_of_strongest": 51, "kinetic_energy_and_motion": "O 95%"}], "optical_modes_by_where_symmetry_allows_them": {"Raman": "5A1", "infrared": "6A2", "Raman and infrared": "11E"}, "mean_electronic_permittivity": 3.59}, "structure": {"cell": {"a": 5.334, "c": 23.166}, "sites": [["Ca", "3a", 0, 0, 0], ["Ga", "6c", 0, 0, 0.4221], ["Sb", "6c", 0, 0, 0.2237], ["O", "3b", 0, 0, 0.5], ["O", "18f", 0.0115, 0.6446, 0.9361]], "relaxed_in": "r²SCAN", "starting_structure": "a calculated one, made by putting other elements into a structure from the Materials Project or the Crystallography Open Database and relaxing it with the learned potential PET-OMat"}, "ground_state": {"method": "r²SCAN", "program": "dft", "energy_above_hull_meV_per_atom": 56, "magnetic_order": "none"}, "notes_on_the_results": {"notes": ["Its lines under 50 cm⁻¹ aren't counted among the strongest, in the shares or in the efficiencies. They lie close to the laser's own line, and their areas go nearly as the inverse square of an unsure frequency. As calculated, and in percent of the strongest line above 50 cm⁻¹, the area is 43 at 40 cm⁻¹.", "The line at 125 cm⁻¹ is 75% as strong as the strongest, so the calculation's error could make them change places.", "In the vibration at 603 cm⁻¹, with the largest move of an atom taken as 0.1 Å, the first-order changes of length include −0.02 to +0.08 Å for Ga–O (1.80 to 1.85 Å long, and changing most at 1.85), +0.04 Å for Sb–O (1.97 Å long) and −0.09 Å for Ca–O (2.43 Å long).", "For the three strongest lines above 50 cm⁻¹, the sites with at least 15% of the kinetic energy are: O2 (88%) in the A1 line at 603 cm⁻¹; Sb (88%) in the A1 line at 125 cm⁻¹; O2 (95%) in the A1 line at 701 cm⁻¹. An element's sites are numbered in the structure's order.", "Polar modes are given at their transverse frequencies, with only the Raman area that is scattered within about 15 cm⁻¹ of those. Their longitudinal and oblique waves scatter at other frequencies, up to 895 cm⁻¹, and are left out of the lines, the total and the shares."]}, "run_times": {"this_property": ["r²SCAN DFPT Γ-point phonons, permittivity and Born charges with their ground state (12 atoms, 49 k-points, further k-points of its own for the field's response): 82 s on 4 vCPUs (Intel Xeon 6975P-C).", "r²SCAN DFPT Raman tensors and χ⁽²⁾ with their ground state (12 atoms, 3×3×3 k-mesh, 4×4×4 k-mesh for the density and further k-points of its own for the field's response): 83 s on 16 vCPUs (Intel Xeon).", "Together these used 28 vCPU-minutes."]}}